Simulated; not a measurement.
{"material": "amorphous P₀.₉Ti₀.₁O₂.₄₅ on Ge₇Sn", "family": "amorphous insulators on silicon, germanium and other cubic channels", "design": {"channel": "Ge7Sn", "host": "P", "guest": "Ti", "share": 0.1, "nitrogen": 0}, "what": "one periodic stack of amorphous P₀.₉Ti₀.₁O₂.₄₅ and Ge₇Sn(001), with two interfaces", "formula": "Sn12Ti4Ge76O114P36", "method": "A stack is periodic, with two abrupt interfaces on Ge₇Sn(001), and has no native oxide, interlayer, hydrogen or fixed charge. The insulator has just enough extra anions to take the electrons of the faces' cut bonds. The channel is an unstrained, ordered cell of eight atoms, and not a random alloy. The insulator was melted and quenched between the faces by the learned potential PET-MAD, with every mass set to 25 u, under restraints that keep the channel whole, its back bonds free of anions, the anions apart and the film unpolarised. Then r²SCAN relaxed it for up to about eight steps at one k-point, with the channel's inner planes held, and lined up the two sides by the potentials at their atoms. The insulator's edges are medians over 6 cells of the glass alone, which PET-MAD quenched and r²SCAN relaxed. They are from PBE0 with 1/ε∞ of exact exchange, in one snapshot of PET-MAD's zero-point and 300 K vibrations. The channel's edges are HSE06's at r²SCAN's lattice, with the valence edge raised as spin–orbit coupling raises r²SCAN's. The code is our DFT code, but for the channel's lattice and spin–orbit shift and the glass's ε∞, which are VASP's.", "check_against_measurements": {"summary": "This method failed its check, against internal photoemission from one group on 12 channels and photoemission from seven groups on silicon. Between channels, a change in the insulator's conduction edge over the channel's valence edge was 0.68 eV off (root mean square), where 0.5 was allowed and predicting no change gives 0.70. A change of insulator was 0.69 eV off for electrons, against 0.64, and 0.87 for holes, against 0.92. Without silica, both were about twice as far off as predicting no change. Against internal photoemission, the conduction edges of insulators other than silica lay 0.5 eV too low on silicon, on average, and 0.5 eV too high on germanium. Barriers for holes were 0.7 eV too high on average, and Al₂O₃'s and HfO₂'s on silicon 0.9 to 2.3 eV too high. Nine of the alloy channels weren't compared, SiGe among them. The channel's gap, which the barrier for electrons subtracts, is unchecked, as are the density, the permittivity and the bonds.", "properties": {}}, "caveats": ["The potential feels no long-range field, and it sets where the ions near the interface end up, and so the interface's dipole. Melting eight pairs again in r²SCAN moved their mean barriers by up to 0.7 eV, and the standard errors leave that out.", "A stack has a gap if r²SCAN gives it over 0.3 eV at its one k-point. The others are averaged in, and the mean is unsound if they are the majority.", "By our own rule, a cell is partly crystallised if its cations' strongest Bragg peak is over half a perfect crystal's. Glassy ones have 0.15 to 0.4 of it, and some lie between.", "The hybrid's gaps of these glasses can miss those of real films by about 2 eV either way. Silica's is 9.9 eV against a measured 8.9 (Afanas'ev and Stesmans, 2000)."], "caution": "Some of these results are doubtful; see the notes after them.", "this_stack": {"electron_barrier_ev": null, "hole_barrier_ev": null, "r2scan_gap_at_one_k_point_ev": 0.123}, "mean_of_all_stacks": {"electron_barrier_ev": null, "hole_barrier_ev": null, "percent_with_a_gap": 40.0}, "partly_crystallised": false, "strongest_bragg_peak_of_the_cations": 0.193, "mean_atom_of_the_channel_faces": {"bonds_to_insulator_anions": 2.188, "bonds_to_insulator_cations": 0.0, "bonds_along_the_face": 0.0, "share_with_under_four_bonds": 0.0}, "largest_force_left_ev_angstrom": 0.426, "quench_ps": 14.4, "structure_from_learned_potential": {"lattice_angstrom": [[11.592, 0.0, 0.0], [0.0, 11.592, 0.0], [0.0, 0.0, 34.739]], "sites_fractional": [["Ge", 0.0799, 0.0045, 0.4357], ["Ge", 0.1999, 0.249, 0.4172], ["Ge", 0.9191, 0.4925, 0.448], ["Ge", 0.2934, 0.7803, 0.4137], ["Ge", 0.4938, 0.9728, 0.4172], ["Ge", 0.7714, 0.2527, 0.4263], ["Ge", 0.5414, 0.5034, 0.4242], ["Ge", 0.7794, 0.7942, 0.409], ["Ge", 0.0912, 0.3954, 0.3778], ["Sn", 0.3706, 0.1325, 0.3814], ["Ge", 0.1403, 0.8841, 0.3767], ["Sn", 0.3846, 0.6088, 0.378], ["Ge", 0.6462, 0.3668, 0.3792], ["Sn", 0.8797, 0.0819, 0.3868], ["Ge", 0.6206, 0.8737, 0.3709], ["Sn", 0.8987, 0.614, 0.3815], ["Ge", 0.9982, 0.2446, 0.3366], ["Ge", 0.2536, 0.0057, 0.3332], ["Ge", 0.0131, 0.7568, 0.3362], ["Ge", 0.2403, 0.4872, 0.3351], ["Ge", 0.5063, 0.2557, 0.3367], ["Ge", 0.7444, 0.0002, 0.3329], ["Ge", 0.4997, 0.7462, 0.3329], ["Ge", 0.7541, 0.4992, 0.3358], ["Ge", 0.125, 0.125, 0.2934], ["Ge", 0.375, 0.375, 0.2934], ["Ge", 0.125, 0.625, 0.2934], ["Ge", 0.375, 0.875, 0.2934], ["Ge", 0.625, 0.125, 0.2934], ["Ge", 0.875, 0.375, 0.2934], ["Ge", 0.625, 0.625, 0.2934], ["Ge", 0.875, 0.875, 0.2934], ["Ge", 0.0041, 0.9959, 0.253], ["Ge", 0.2459, 0.2541, 0.253], ["Ge", 0.0041, 0.4959, 0.253], ["Ge", 0.2459, 0.7541, 0.253], ["Ge", 0.5041, 0.9959, 0.253], ["Ge", 0.7459, 0.2541, 0.253], ["Ge", 0.5041, 0.4959, 0.253], ["Ge", 0.7459, 0.7541, 0.253], ["Ge", 0.125, 0.375, 0.2099], ["Sn", 0.375, 0.125, 0.2099], ["Ge", 0.125, 0.875, 0.2099], ["Sn", 0.375, 0.625, 0.2099], ["Ge", 0.625, 0.375, 0.2099], ["Sn", 0.875, 0.125, 0.2099], ["Ge", 0.625, 0.875, 0.2099], ["Sn", 0.875, 0.625, 0.2099], ["Ge", 0.0041, 0.2541, 0.1668], ["Ge", 0.2459, 0.9959, 0.1668], ["Ge", 0.0041, 0.7541, 0.1668], ["Ge", 0.2459, 0.4959, 0.1668], ["Ge", 0.5041, 0.2541, 0.1668], ["Ge", 0.7459, 0.9959, 0.1668], ["Ge", 0.5041, 0.7541, 0.1668], ["Ge", 0.7459, 0.4959, 0.1668], ["Ge", 0.125, 0.125, 0.1265], ["Ge", 0.375, 0.375, 0.1265], ["Ge", 0.125, 0.625, 0.1265], ["Ge", 0.375, 0.875, 0.1265], ["Ge", 0.625, 0.125, 0.1265], ["Ge", 0.875, 0.375, 0.1265], ["Ge", 0.625, 0.625, 0.1265], ["Ge", 0.875, 0.875, 0.1265], ["Ge", 0.0063, 0.9932, 0.0836], ["Ge", 0.2479, 0.2518, 0.0854], ["Ge", 0.995, 0.5032, 0.0854], ["Ge", 0.252, 0.7519, 0.0862], ["Ge", 0.4985, 0.0043, 0.0882], ["Ge", 0.7589, 0.2415, 0.0855], ["Ge", 0.5152, 0.4885, 0.0846], ["Ge", 0.7359, 0.7649, 0.0875], ["Ge", 0.1228, 0.3745, 0.0466], ["Sn", 0.3776, 0.1268, 0.0397], ["Ge", 0.132, 0.8682, 0.0422], ["Sn", 0.3989, 0.6344, 0.0435], ["Ge", 0.636, 0.359, 0.0428], ["Sn", 0.8759, 0.1099, 0.0364], ["Ge", 0.59, 0.8631, 0.0472], ["Sn", 0.8561, 0.639, 0.0409], ["Ge", 0.9989, 0.2668, 0.0], ["Ge", 0.2871, 0.952, 0.0017], ["Ge", 0.0283, 0.723, 0.0021], ["Ge", 0.2301, 0.5183, 0.0096], ["Ge", 0.5312, 0.2364, 0.9964], ["Ge", 0.6958, 0.0051, 0.0056], ["Ge", 0.4516, 0.7282, 0.9767], ["Ge", 0.7791, 0.4634, 0.0024], ["O", 0.4208, 0.6165, 0.9431], ["P", 0.0665, 0.0364, 0.6916], ["O", 0.8055, 0.7584, 0.579], ["O", 0.6987, 0.0399, 0.7861], ["O", 0.131, 0.6184, 0.989], ["O", 0.1679, 0.366, 0.7655], ["O", 0.8487, 0.1557, 0.7498], ["P", 0.0473, 0.6983, 0.7887], ["O", 0.2304, 0.2297, 0.5562], ["O", 0.3707, 0.6481, 0.5022], ["O", 0.0168, 0.1972, 0.7921], ["O", 0.5685, 0.603, 0.8767], ["P", 0.9273, 0.213, 0.5534], ["O", 0.398, 0.1233, 0.6925], ["O", 0.4673, 0.2085, 0.4664], ["P", 0.5696, 0.7603, 0.6202], ["P", 0.6327, 0.324, 0.7319], ["O", 0.0628, 0.9476, 0.613], ["O", 0.4475, 0.2206, 0.8972], ["Ti", 0.9395, 0.8275, 0.6028], ["P", 0.9759, 0.0458, 0.6165], ["P", 0.4475, 0.5887, 0.6611], ["O", 0.2162, 0.5017, 0.7182], ["O", 0.8607, 0.9851, 0.6141], ["O", 0.8248, 0.4455, 0.7853], ["P", 0.3528, 0.8166, 0.6543], ["P", 0.5856, 0.1372, 0.4832], ["O", 0.7355, 0.8346, 0.7902], ["O", 0.9993, 0.1511, 0.5915], ["O", 0.9318, 0.7727, 0.6521], ["O", 0.0484, 0.4828, 0.4795], ["P", 0.1465, 0.0229, 0.9302], ["P", 0.2085, 0.0214, 0.8659], ["P", 0.1026, 0.5156, 0.5175], ["O", 0.9572, 0.1925, 0.8822], ["O", 0.8658, 0.3516, 0.4503], ["O", 0.139, 0.0102, 0.5256], ["O", 0.2141, 0.72, 0.4545], ["O", 0.7176, 0.3161, 0.7018], ["O", 0.9733, 0.7693, 0.9551], ["P", 0.9235, 0.2496, 0.9209], ["O", 0.4408, 0.3049, 0.655], ["O", 0.2154, 0.9627, 0.4598], ["O", 0.7669, 0.5059, 0.8769], ["O", 0.0511, 0.1209, 0.7273], ["P", 0.8389, 0.4915, 0.9146], ["O", 0.6577, 0.7885, 0.6482], ["Ti", 0.9654, 0.7393, 0.7021], ["O", 0.5801, 0.1256, 0.5244], ["O", 0.4565, 0.4232, 0.4595], ["O", 0.2939, 0.0068, 0.7462], ["O", 0.9176, 0.3877, 0.9076], ["O", 0.2366, 0.8048, 0.6399], ["O", 0.7395, 0.9206, 0.9632], ["O", 0.6142, 0.1153, 0.9825], ["P", 0.0043, 0.9843, 0.519], ["O", 0.9441, 0.7903, 0.882], ["O", 0.7012, 0.6291, 0.7817], ["O", 0.3558, 0.0205, 0.5129], ["Ti", 0.0667, 0.4753, 0.737], ["O", 0.8076, 0.1958, 0.8206], ["O", 0.4095, 0.8569, 0.4364], ["O", 0.8207, 0.7387, 0.7323], ["O", 0.8641, 0.9192, 0.4132], ["P", 0.0399, 0.5749, 0.595], ["O", 0.0996, 0.1566, 0.4412], ["O", 0.9411, 0.0992, 0.5236], ["O", 0.6906, 0.6705, 0.524], ["O", 0.1767, 0.5489, 0.5987], ["O", 0.5798, 0.0295, 0.4563], ["O", 0.04, 0.7044, 0.5886], ["O", 0.0467, 0.7652, 0.7508], ["O", 0.6588, 0.2431, 0.7698], ["O", 0.5757, 0.7827, 0.9505], ["O", 0.8783, 0.9785, 0.8198], ["P", 0.7087, 0.7869, 0.5508], ["P", 0.7083, 0.4915, 0.7858], ["P", 0.7973, 0.725, 0.7745], ["O", 0.7076, 0.8913, 0.5281], ["P", 0.2776, 0.4097, 0.7452], ["O", 0.1537, 0.6401, 0.5158], ["O", 0.9995, 0.5903, 0.7052], ["O", 0.1832, 0.1198, 0.8993], ["O", 0.7338, 0.7561, 0.4593], ["P", 0.9775, 0.2103, 0.7505], ["O", 0.6269, 0.5665, 0.4641], ["O", 0.967, 0.518, 0.6228], ["O", 0.2931, 0.4554, 0.9671], ["O", 0.6358, 0.4643, 0.8234], ["O", 0.5923, 0.768, 0.5762], ["O", 0.9744, 0.3266, 0.7325], ["O", 0.1847, 0.9247, 0.8994], ["P", 0.7554, 0.1618, 0.7832], ["O", 0.3987, 0.434, 0.9066], ["O", 0.3736, 0.9194, 0.6836], ["O", 0.683, 0.937, 0.8528], ["O", 0.7563, 0.4868, 0.9485], ["O", 0.2311, 0.5756, 0.9076], ["O", 0.0284, 0.0139, 0.9447], ["O", 0.5971, 0.3821, 0.8883], ["O", 0.2386, 0.0387, 0.962], ["P", 0.3256, 0.5286, 0.9299], ["O", 0.3802, 0.4422, 0.7665], ["P", 0.7215, 0.6431, 0.4814], ["O", 0.3992, 0.708, 0.6784], ["O", 0.3932, 0.3388, 0.5207], ["O", 0.0936, 0.0315, 0.8423], ["P", 0.7492, 0.9452, 0.8178], ["O", 0.198, 0.0513, 0.6811], ["O", 0.6833, 0.2173, 0.4675], ["O", 0.7331, 0.7243, 0.996], ["O", 0.5183, 0.6313, 0.6244], ["O", 0.316, 0.0197, 0.8452], ["O", 0.193, 0.3654, 0.6409], ["O", 0.0177, 0.5235, 0.5512], ["O", 0.8348, 0.5741, 0.4842], ["O", 0.0301, 0.9187, 0.7007], ["O", 0.9009, 0.6997, 0.8001], ["O", 0.338, 0.5341, 0.6418], ["P", 0.3981, 0.3176, 0.4759], ["O", 0.2476, 0.8281, 0.5162], ["P", 0.2492, 0.9628, 0.5032], ["P", 0.6296, 0.4981, 0.8677], ["O", 0.1107, 0.7422, 0.8214], ["O", 0.0055, 0.3013, 0.5385], ["P", 0.4852, 0.3307, 0.9121], ["O", 0.9985, 0.1004, 0.6596], ["O", 0.3563, 0.8453, 0.973], ["O", 0.5083, 0.2789, 0.7255], ["O", 0.9923, 0.9525, 0.4757], ["Ti", 0.9621, 0.1129, 0.8354], ["P", 0.4116, 0.2611, 0.6926], ["O", 0.4523, 0.8354, 0.6236], ["P", 0.7048, 0.7923, 0.9604], ["O", 0.9672, 0.8902, 0.5451], ["O", 0.2749, 0.3037, 0.4619], ["O", 0.7738, 0.7442, 0.9248], ["O", 0.5268, 0.3341, 0.9551], ["O", 0.9235, 0.594, 0.9171], ["O", 0.3302, 0.4126, 0.5832], ["O", 0.6235, 0.4453, 0.7538], ["O", 0.3029, 0.3015, 0.7149], ["O", 0.8068, 0.2229, 0.5642], ["O", 0.0307, 0.2541, 0.9481], ["O", 0.5071, 0.5211, 0.6897], ["P", 0.2615, 0.707, 0.496], ["P", 0.282, 0.3396, 0.548], ["O", 0.2062, 0.4352, 0.5255], ["P", 0.3141, 0.0235, 0.7055], ["O", 0.0563, 0.5665, 0.7799], ["P", 0.9118, 0.736, 0.9176], ["P", 0.2526, 0.4535, 0.6193], ["O", 0.91, 0.3911, 0.9962], ["O", 0.8147, 0.2166, 0.9392]]}, "structure_after_r2scan": {"lattice_angstrom": [[11.592, 0.0, 0.0], [0.0, 11.592, 0.0], [0.0, 0.0, 34.739]], "sites_fractional": [["Ge", 0.0557, 0.0205, 0.4324], ["Ge", 0.1904, 0.2636, 0.4137], ["Ge", 0.8788, 0.4801, 0.4508], ["Ge", 0.2731, 0.7818, 0.4123], ["Ge", 0.4757, 0.9711, 0.4166], ["Ge", 0.7484, 0.2451, 0.4236], ["Ge", 0.5314, 0.5056, 0.4219], ["Ge", 0.7804, 0.7781, 0.409], ["Ge", 0.0825, 0.4009, 0.3708], ["Sn", 0.3615, 0.1377, 0.3795], ["Ge", 0.1298, 0.8912, 0.3762], ["Sn", 0.3735, 0.6117, 0.3784], ["Ge", 0.643, 0.3733, 0.3768], ["Sn", 0.8725, 0.0781, 0.3893], ["Ge", 0.6168, 0.87, 0.3734], ["Sn", 0.9063, 0.596, 0.3808], ["Ge", 0.987, 0.2377, 0.336], ["Ge", 0.2508, 0.0025, 0.332], ["Ge", 0.0092, 0.7555, 0.336], ["Ge", 0.2401, 0.4876, 0.3331], ["Ge", 0.5042, 0.2574, 0.3357], ["Ge", 0.7425, 0.996, 0.3337], ["Ge", 0.4981, 0.7455, 0.3332], ["Ge", 0.7543, 0.5004, 0.3339], ["Ge", 0.125, 0.125, 0.2934], ["Ge", 0.375, 0.375, 0.2934], ["Ge", 0.125, 0.625, 0.2934], ["Ge", 0.375, 0.875, 0.2934], ["Ge", 0.625, 0.125, 0.2934], ["Ge", 0.875, 0.375, 0.2934], ["Ge", 0.625, 0.625, 0.2934], ["Ge", 0.875, 0.875, 0.2934], ["Ge", 0.0041, 0.9959, 0.253], ["Ge", 0.2459, 0.2541, 0.253], ["Ge", 0.0041, 0.4959, 0.253], ["Ge", 0.2459, 0.7541, 0.253], ["Ge", 0.5041, 0.9959, 0.253], ["Ge", 0.7459, 0.2541, 0.253], ["Ge", 0.5041, 0.4959, 0.253], ["Ge", 0.7459, 0.7541, 0.253], ["Ge", 0.125, 0.375, 0.2099], ["Sn", 0.375, 0.125, 0.2099], ["Ge", 0.125, 0.875, 0.2099], ["Sn", 0.375, 0.625, 0.2099], ["Ge", 0.625, 0.375, 0.2099], ["Sn", 0.875, 0.125, 0.2099], ["Ge", 0.625, 0.875, 0.2099], ["Sn", 0.875, 0.625, 0.2099], ["Ge", 0.0041, 0.2541, 0.1668], ["Ge", 0.2459, 0.9959, 0.1668], ["Ge", 0.0041, 0.7541, 0.1668], ["Ge", 0.2459, 0.4959, 0.1668], ["Ge", 0.5041, 0.2541, 0.1668], ["Ge", 0.7459, 0.9959, 0.1668], ["Ge", 0.5041, 0.7541, 0.1668], ["Ge", 0.7459, 0.4959, 0.1668], ["Ge", 0.125, 0.125, 0.1265], ["Ge", 0.375, 0.375, 0.1265], ["Ge", 0.125, 0.625, 0.1265], ["Ge", 0.375, 0.875, 0.1265], ["Ge", 0.625, 0.125, 0.1265], ["Ge", 0.875, 0.375, 0.1265], ["Ge", 0.625, 0.625, 0.1265], ["Ge", 0.875, 0.875, 0.1265], ["Ge", 0.0035, 0.9949, 0.0836], ["Ge", 0.2447, 0.2534, 0.0852], ["Ge", 0.9963, 0.5, 0.0858], ["Ge", 0.2509, 0.7528, 0.0856], ["Ge", 0.4993, 0.004, 0.088], ["Ge", 0.755, 0.2439, 0.085], ["Ge", 0.5109, 0.493, 0.0839], ["Ge", 0.735, 0.7657, 0.0871], ["Ge", 0.12, 0.3742, 0.0449], ["Sn", 0.3733, 0.1258, 0.0397], ["Ge", 0.126, 0.8671, 0.0422], ["Sn", 0.3998, 0.6437, 0.0408], ["Ge", 0.6294, 0.3609, 0.0425], ["Sn", 0.8654, 0.105, 0.0355], ["Ge", 0.5812, 0.8548, 0.0474], ["Sn", 0.8583, 0.6345, 0.0432], ["Ge", 0.9855, 0.2697, 0.001], ["Ge", 0.2767, 0.9544, 0.0015], ["Ge", 0.021, 0.7226, 0.0021], ["Ge", 0.2239, 0.5233, 0.0094], ["Ge", 0.5275, 0.2347, 0.9964], ["Ge", 0.6824, 0.9979, 0.0054], ["Ge", 0.4277, 0.7246, 0.9703], ["Ge", 0.7703, 0.4689, 0.0032], ["O", 0.3668, 0.6349, 0.934], ["P", 0.0608, 0.0461, 0.6908], ["O", 0.7708, 0.7706, 0.58], ["O", 0.7005, 0.0449, 0.7806], ["O", 0.1202, 0.6172, 0.9866], ["O", 0.1717, 0.3657, 0.7611], ["O", 0.848, 0.1676, 0.7472], ["P", 0.0459, 0.7003, 0.787], ["O", 0.2239, 0.2365, 0.5573], ["O", 0.3309, 0.644, 0.5036], ["O", 0.0136, 0.203, 0.7909], ["O", 0.558, 0.6045, 0.8785], ["P", 0.9141, 0.2159, 0.5518], ["O", 0.3953, 0.1276, 0.6881], ["O", 0.4254, 0.2031, 0.4695], ["P", 0.5359, 0.7801, 0.6206], ["P", 0.634, 0.3336, 0.7294], ["O", 0.0475, 0.9473, 0.6087], ["O", 0.4393, 0.222, 0.8968], ["Ti", 0.9147, 0.8326, 0.5999], ["P", 0.9654, 0.0481, 0.6148], ["P", 0.4325, 0.5954, 0.6622], ["O", 0.2318, 0.511, 0.7192], ["O", 0.8476, 0.9915, 0.6141], ["O", 0.8168, 0.4485, 0.786], ["P", 0.3242, 0.8148, 0.6609], ["P", 0.5531, 0.1406, 0.4817], ["O", 0.748, 0.8435, 0.7797], ["O", 0.9858, 0.1537, 0.5898], ["O", 0.9244, 0.7799, 0.6507], ["O", 0.0129, 0.4683, 0.481], ["P", 0.1373, 0.0281, 0.929], ["P", 0.2043, 0.0293, 0.8653], ["P", 0.0713, 0.5079, 0.5169], ["O", 0.95, 0.1953, 0.8815], ["O", 0.835, 0.3358, 0.4534], ["O", 0.1071, 0.0119, 0.5257], ["O", 0.1885, 0.7193, 0.4523], ["O", 0.7233, 0.3345, 0.7006], ["O", 0.957, 0.7709, 0.956], ["P", 0.9135, 0.2502, 0.9208], ["O", 0.437, 0.3061, 0.6493], ["O", 0.1875, 0.9639, 0.4603], ["O", 0.7578, 0.5088, 0.8769], ["O", 0.0483, 0.1379, 0.724], ["P", 0.8283, 0.4917, 0.9153], ["O", 0.6165, 0.8386, 0.6457], ["Ti", 0.979, 0.7468, 0.6982], ["O", 0.567, 0.1421, 0.523], ["O", 0.474, 0.4135, 0.4605], ["O", 0.2903, 0.0318, 0.746], ["O", 0.9055, 0.3871, 0.9072], ["O", 0.2006, 0.8006, 0.6558], ["O", 0.7177, 0.9126, 0.9624], ["O", 0.6055, 0.1113, 0.982], ["P", 0.9741, 0.9852, 0.5173], ["O", 0.9331, 0.7871, 0.8822], ["O", 0.7007, 0.6359, 0.779], ["O", 0.3253, 0.0069, 0.5167], ["Ti", 0.0758, 0.483, 0.7331], ["O", 0.802, 0.2007, 0.8182], ["O", 0.3901, 0.8557, 0.4348], ["O", 0.8318, 0.723, 0.7277], ["O", 0.8707, 0.8969, 0.4064], ["P", 0.0164, 0.5757, 0.5945], ["O", 0.1054, 0.168, 0.4405], ["O", 0.9047, 0.0959, 0.5256], ["O", 0.6591, 0.6839, 0.5235], ["O", 0.1555, 0.5607, 0.5974], ["O", 0.5438, 0.0239, 0.4601], ["O", 0.0062, 0.7028, 0.5846], ["O", 0.0489, 0.7704, 0.7496], ["O", 0.6557, 0.2472, 0.7661], ["O", 0.5566, 0.774, 0.9452], ["O", 0.8748, 0.9835, 0.8171], ["P", 0.6746, 0.7978, 0.551], ["P", 0.7017, 0.498, 0.7857], ["P", 0.8019, 0.7245, 0.7697], ["O", 0.6729, 0.9043, 0.5296], ["P", 0.2854, 0.4096, 0.7439], ["O", 0.112, 0.6353, 0.5117], ["O", 0.0242, 0.5991, 0.6993], ["O", 0.1788, 0.1263, 0.8985], ["O", 0.747, 0.7612, 0.4625], ["P", 0.9761, 0.2228, 0.7499], ["O", 0.5993, 0.604, 0.4578], ["O", 0.95, 0.5199, 0.6243], ["O", 0.2838, 0.4568, 0.9663], ["O", 0.6259, 0.4786, 0.8225], ["O", 0.5562, 0.7761, 0.5765], ["O", 0.9737, 0.3404, 0.7326], ["O", 0.1812, 0.9317, 0.898], ["P", 0.7533, 0.1683, 0.7802], ["O", 0.3969, 0.4376, 0.9073], ["O", 0.3626, 0.9224, 0.6859], ["O", 0.6731, 0.9255, 0.8436], ["O", 0.7435, 0.4857, 0.9483], ["O", 0.1992, 0.5297, 0.9019], ["O", 0.0161, 0.0165, 0.9397], ["O", 0.5886, 0.3819, 0.8858], ["O", 0.222, 0.0438, 0.9626], ["P", 0.2998, 0.5195, 0.9265], ["O", 0.3869, 0.4307, 0.7673], ["P", 0.7001, 0.6525, 0.4816], ["O", 0.3852, 0.71, 0.6829], ["O", 0.3724, 0.3563, 0.5187], ["O", 0.0886, 0.0376, 0.8415], ["P", 0.7483, 0.9462, 0.8114], ["O", 0.1927, 0.0557, 0.68], ["O", 0.6339, 0.2203, 0.4579], ["O", 0.7066, 0.7113, 0.9932], ["O", 0.5193, 0.6455, 0.6312], ["O", 0.3097, 0.0277, 0.8433], ["O", 0.1876, 0.3879, 0.643], ["O", 0.9935, 0.5132, 0.5529], ["O", 0.7922, 0.559, 0.488], ["O", 0.0205, 0.9302, 0.7011], ["O", 0.9014, 0.7014, 0.7975], ["O", 0.3288, 0.5606, 0.6353], ["P", 0.3841, 0.3286, 0.4743], ["O", 0.2035, 0.8232, 0.5154], ["P", 0.2169, 0.9593, 0.5036], ["P", 0.621, 0.5019, 0.8683], ["O", 0.1111, 0.7383, 0.82], ["O", 0.0009, 0.2887, 0.5331], ["P", 0.479, 0.3313, 0.9119], ["O", 0.9955, 0.1038, 0.657], ["O", 0.347, 0.8538, 0.9711], ["O", 0.514, 0.2824, 0.7192], ["O", 0.9646, 0.9617, 0.4742], ["Ti", 0.9562, 0.118, 0.8354], ["P", 0.4136, 0.2661, 0.6878], ["O", 0.4022, 0.8243, 0.6233], ["P", 0.6832, 0.7842, 0.9588], ["O", 0.9363, 0.888, 0.5429], ["O", 0.2676, 0.3421, 0.4552], ["O", 0.7599, 0.7418, 0.9235], ["O", 0.5256, 0.3327, 0.9541], ["O", 0.913, 0.5937, 0.9182], ["O", 0.312, 0.4278, 0.5814], ["O", 0.6181, 0.4514, 0.753], ["O", 0.3077, 0.3081, 0.7109], ["O", 0.7996, 0.2477, 0.5649], ["O", 0.0185, 0.2538, 0.9486], ["O", 0.4797, 0.5132, 0.6891], ["P", 0.2237, 0.7041, 0.4948], ["P", 0.2655, 0.349, 0.5472], ["O", 0.1817, 0.4378, 0.5252], ["P", 0.309, 0.0358, 0.705], ["O", 0.0541, 0.5691, 0.776], ["P", 0.898, 0.7359, 0.9182], ["P", 0.2394, 0.4721, 0.6177], ["O", 0.8978, 0.3926, 0.994], ["O", 0.803, 0.213, 0.9367]]}, "definitions": "The barrier for holes is the channel's valence edge less the insulator's, and that for electrons is the insulator's conduction edge less the channel's. By our own rule, the glass's valence edge passes over one filled level for every 20 anions, which in oxides usually puts it 0.2 to 0.7 eV under the highest, and with nitrogen can put it further. Its conduction edge passes over up to as many empty levels that are spread over fewer than ten atoms.", "notes_on_the_results": {"caveats": ["The channel has next to no gap in this calculation, and any that the real one has would lower the barrier for electrons."], "why_null": "Most of this design's stacks have no gap, so charge can cross their interfaces and pin the line-up. The mean barriers are left null, as are those of each stack with no gap."}, "run_times": ["r²SCAN and HSE06 on the channel's crystal in our DFT code (8 atoms): 55 s on 16 vCPUs (Intel Xeon).", "melt, quench and vibrations of the glass with PET-MAD, 6 runs (107 atoms): 1,112 to 1,223 s each on 4 vCPUs (Intel Xeon).", "r²SCAN relaxation of the glass in our DFT code, 6 runs (107 atoms): 499 to 1,211 s each on 16 vCPUs (AMD EPYC, Intel Xeon).", "levels of the glass in our DFT code, once with HSE06 and twice with dielectric-dependent PBE0, 6 runs (107 atoms): 245 to 419 s each on 16 vCPUs (AMD EPYC, Intel Xeon).", "melt and quench of the insulator on the channel with PET-MAD, 10 runs (242 atoms): 540 to 1,627 s each on 16 vCPUs (AMD EPYC, Intel Xeon).", "r²SCAN relaxation of the stack in our DFT code, 10 runs (242 atoms): 403 to 957 s each on 16 vCPUs (AMD EPYC, Intel Xeon)."]}